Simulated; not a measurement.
{"series": "A metal's adatom takes a ligand from the terrace and desorbs (the metal and its face: Ta on Ta(110); the atoms of that element that it already has: 0; its other ligands, which are O atoms: 0; the atoms of that element on the cell's terrace: 1)", "what_changes": "the element that it takes", "about": "These values are gathered from the members' own records, and the series may have further members that aren't given here. A pair of members is compared in the methods that have both. The methods disagree on it if two put it in opposite orders, each by more than any stated margin, and it's otherwise too close to tell if one is within that margin. Signs are counted likewise. A percentage is null where the mean size is within the margin. Agreement between methods doesn't show that they're right.", "quantities": [{"quantity": "the barrier to the ligand's uptake, from the lowest earlier minimum, in eV", "methods_and_checks": ["Plane-wave PAW DFT on slabs in the DFT code, with no zero-point terms. A learned potential proposed the structures, r²SCAN+rVV10 converged them, and any other method is a single point on those. This sort of step hasn't been checked against measurements. In a related check of 14 measured bonds of H, O, Cl and I atoms to metals, r²SCAN+rVV10 overbound by a mean 12% (28% in the four with a halogen), where RPBE erred by 5%. RPBE has no dispersion term, so can put a state that dispersion binds, as it does a large adsorbed molecule, far too high. The methods' agreement is therefore also counted without it. Each member's path starts from just one arrangement. So a difference of several tenths of an eV, or as much as a barrier itself, may only reflect the side from which the ligand comes, or a missed path."], "members": [{"member": "F", "note": "Its own record lists a doubt. The barrier counts from before a move of 2.8 Å to the path's start, whose own saddle wasn't located. ", "r²SCAN+rVV10": 0.79, "rev-vdW-DF2": 0.73, "RPBE": 0.75}, {"member": "Cl", "note": "Its own record lists a doubt. One of its adsorbed product's ligands still sits in a hollow of the terrace.", "r²SCAN+rVV10": 0.5, "RPBE": 0.49}, {"member": "Br", "note": "Its own record lists a doubt. One of its adsorbed product's ligands still sits in a hollow of the terrace. The barrier's saddle is that of the approach across the terrace, with the new bond's atoms still 3.8 Å apart. The new bond forms over another saddle than the barrier's, which r²SCAN+rVV10 puts at +0.43 eV from the surface before the step.", "r²SCAN+rVV10": 0.49, "rev-vdW-DF2": 0.41, "RPBE": 0.39}]}, {"quantity": "the reaction energy of the ligand's uptake, to the lowest adsorbed product found, in eV", "methods_and_checks": ["Plane-wave PAW DFT on slabs in the DFT code, with no zero-point terms. A learned potential proposed the structures, r²SCAN+rVV10 converged them, and any other method is a single point on those. This sort of step hasn't been checked against measurements. In a related check of 14 measured bonds of H, O, Cl and I atoms to metals, r²SCAN+rVV10 overbound by a mean 12% (28% in the four with a halogen), where RPBE erred by 5%. RPBE has no dispersion term, so can put a state that dispersion binds, as it does a large adsorbed molecule, far too high. The methods' agreement is therefore also counted without it."], "members": [{"member": "F", "note": "Its own record lists a doubt.", "r²SCAN+rVV10": 0.16, "rev-vdW-DF2": 0.03, "RPBE": -0.1}, {"member": "Cl", "note": "Its own record lists a doubt. One of its adsorbed product's ligands still sits in a hollow of the terrace.", "r²SCAN+rVV10": 0.48, "rev-vdW-DF2": 0.42}, {"member": "Br", "note": "Its own record lists a doubt. One of its adsorbed product's ligands still sits in a hollow of the terrace.", "r²SCAN+rVV10": 0.42, "rev-vdW-DF2": 0.37, "RPBE": 0.4}]}, {"quantity": "the desorption energy of the lowest adsorbed product found, in eV", "methods_and_checks": ["Plane-wave PAW DFT on slabs in the DFT code, with no zero-point terms. A learned potential proposed the structures, r²SCAN+rVV10 converged them, and any other method is a single point on those. This sort of step hasn't been checked against measurements. In a related check of 14 measured bonds of H, O, Cl and I atoms to metals, r²SCAN+rVV10 overbound by a mean 12% (28% in the four with a halogen), where RPBE erred by 5%. RPBE has no dispersion term, so can put a state that dispersion binds, as it does a large adsorbed molecule, far too high. The methods' agreement is therefore also counted without it."], "members": [{"member": "F", "note": "Its own record lists a doubt.", "r²SCAN+rVV10": 6.3, "rev-vdW-DF2": 6.0, "RPBE": 5.23}, {"member": "Cl", "note": "Its own record lists a doubt. One of its adsorbed product's ligands still sits in a hollow of the terrace.", "r²SCAN+rVV10": 6.7, "rev-vdW-DF2": 6.61, "RPBE": 5.48}, {"member": "Br", "note": "Its own record lists a doubt. One of its adsorbed product's ligands still sits in a hollow of the terrace.", "r²SCAN+rVV10": 6.9, "rev-vdW-DF2": 6.83, "RPBE": 5.67}], "agreement": {"margin": 0.03, "all methods but RPBE": {"on_each_member's_sign": {"agree": 3, "disagree": 0}, "on_each_pair's_order": {"agree": 3, "disagree": 0}}, "all methods": {"on_each_member's_sign": {"agree": 3, "disagree": 0}, "on_each_pair's_order": {"agree": 3, "disagree": 0}}, "rev-vdW-DF2 against r²SCAN+rVV10": {"on_each_member's_sign": {"agree": 3, "disagree": 0}, "on_each_pair's_order": {"agree": 3, "disagree": 0}, "mean_difference": -0.153, "mean_absolute_difference_as_percent_of_the_mean_size": 2.3, "mean_absolute_difference_in_changes_between_members_as_percent_of_their_mean_size": 38.3}, "RPBE against r²SCAN+rVV10": {"on_each_member's_sign": {"agree": 3, "disagree": 0}, "on_each_pair's_order": {"agree": 3, "disagree": 0}, "mean_difference": -1.17, "mean_absolute_difference_as_percent_of_the_mean_size": 17.7, "mean_absolute_difference_in_changes_between_members_as_percent_of_their_mean_size": 26.7}}}, {"quantity": "the reaction energy, to the product in the gas, in eV", "methods_and_checks": ["Plane-wave PAW DFT on slabs in the DFT code, with no zero-point terms. A learned potential proposed the structures, r²SCAN+rVV10 converged them, and any other method is a single point on those. This sort of step hasn't been checked against measurements. In a related check of 14 measured bonds of H, O, Cl and I atoms to metals, r²SCAN+rVV10 overbound by a mean 12% (28% in the four with a halogen), where RPBE erred by 5%. RPBE has no dispersion term, so can put a state that dispersion binds, as it does a large adsorbed molecule, far too high. The methods' agreement is therefore also counted without it."], "members": [{"member": "F", "note": "Its own record lists a doubt.", "r²SCAN+rVV10": 6.46, "rev-vdW-DF2": 6.03, "RPBE": 5.13}, {"member": "Cl", "note": "Its own record lists a doubt. One of its adsorbed product's ligands still sits in a hollow of the terrace.", "r²SCAN+rVV10": 7.18, "rev-vdW-DF2": 7.04, "RPBE": 5.95}, {"member": "Br", "note": "Its own record lists a doubt. One of its adsorbed product's ligands still sits in a hollow of the terrace.", "r²SCAN+rVV10": 7.32, "rev-vdW-DF2": 7.21, "RPBE": 6.07}], "agreement": {"margin": 0.03, "all methods but RPBE": {"on_each_member's_sign": {"agree": 3, "disagree": 0}, "on_each_pair's_order": {"agree": 3, "disagree": 0}}, "all methods": {"on_each_member's_sign": {"agree": 3, "disagree": 0}, "on_each_pair's_order": {"agree": 3, "disagree": 0}}, "rev-vdW-DF2 against r²SCAN+rVV10": {"on_each_member's_sign": {"agree": 3, "disagree": 0}, "on_each_pair's_order": {"agree": 3, "disagree": 0}, "mean_difference": -0.227, "mean_absolute_difference_as_percent_of_the_mean_size": 3.2, "mean_absolute_difference_in_changes_between_members_as_percent_of_their_mean_size": 37.2}, "RPBE against r²SCAN+rVV10": {"on_each_member's_sign": {"agree": 3, "disagree": 0}, "on_each_pair's_order": {"agree": 3, "disagree": 0}, "mean_difference": -1.27, "mean_absolute_difference_as_percent_of_the_mean_size": 18.2, "mean_absolute_difference_in_changes_between_members_as_percent_of_their_mean_size": 11.6}}}]}